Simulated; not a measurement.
{"formula": "Ti3O5(SeO3)", "space_group": "P1", "property": "elastic stiffness", "method": {"name": "r²SCAN, from the stresses under strains of about 1% with the atoms relaxed, at 0 K", "program": "dft", "known_error": "In our tests of r²SCAN on semiconductors and insulators without moments, the bulk modulus was typically 6% from the measured one (167 crystals), and the shear modulus 4%, mostly too high (57)."}, "notes": ["The constants are the independent ones, in Voigt's notation, with x along a and y in the plane of a and b.", "The first three moduli are a polycrystal's, as Hill's means of Reuss's and Voigt's bounds, and they give the sound speeds and the Debye temperature. The hydrostatic bulk modulus is a single crystal's, in the limit of zero pressure. The minimum conductivity is Cahill's estimate of what vibrations alone would carry in the same solid fully disordered, at high temperature, and isn't the crystal's.", "An elastically stable crystal can still have unstable vibrations.", "The remaining notes are on the crystal's structure and ground state.", "The gap in r²SCAN is typically 20 to 30% too narrow, by our tests."], "values": {"bulk_modulus_GPa": 84.5, "shear_modulus_GPa": 41.2, "young_modulus_GPa": 106, "poisson_ratio": 0.29, "elastically_stable": true, "elastic_constants_GPa": {"C11": 108, "C12": 80.4, "C13": 41.9, "C22": 213, "C23": 62.3, "C33": 148, "C44": 40.1, "C55": 42.7, "C66": 43.6, "C14": -0.4, "C15": -9.9, "C16": -2.6, "C24": 4.2, "C25": -3.3, "C26": 6.6, "C34": 12.7, "C35": -23.1, "C36": -7.5, "C45": -9.9, "C46": 2.6, "C56": -7.4}, "density_g_per_cm3": 3.74, "hydrostatic_bulk_modulus_GPa": 75.8, "bulk_modulus_bounds_GPa": [75.8, 93.2], "shear_modulus_bounds_GPa": [38.1, 44.3], "universal_anisotropy_index": 1.0, "bulk_over_shear_modulus": 2.05, "young_moduli_along_x_y_z_GPa": [73.0, 140, 111], "linear_compressibilities_along_x_y_z_per_TPa": [7.42, 0.32, 5.44], "longitudinal_sound_speed_km_per_s": 6.11, "transverse_sound_speed_km_per_s": 3.32, "mean_sound_speed_km_per_s": 3.7, "debye_temperature_K": 469, "minimum_lattice_thermal_conductivity_W_per_m_K": 1.3}, "structure": {"cell": {"a": 5.055, "b": 5.346, "c": 6.257, "alpha": 87.01, "beta": 80.25, "gamma": 69.23}, "sites": [["Ti", "1a", 0, 0, 0], ["Ti", "1a", 0.2084, 0.9429, 0.5255], ["Ti", "1a", 0.452, 0.3411, 0.7239], ["Se", "1a", 0.8209, 0.532, 0.2254], ["O", "1a", 0.0969, 0.9115, 0.2733], ["O", "1a", 0.2359, 0.7142, 0.7924], ["O", "1a", 0.2536, 0.195, 0.9214], ["O", "1a", 0.3489, 0.2095, 0.4984], ["O", "1a", 0.5695, 0.6207, 0.4602], ["O", "1a", 0.687, 0.3396, 0.0953], ["O", "1a", 0.7236, 0.8082, 0.0728], ["O", "1a", 0.8413, 0.1276, 0.7046]], "relaxed_in": "r²SCAN", "starting_structure": "a calculated one from the Alexandria database"}, "ground_state": {"method": "r²SCAN", "program": "dft", "energy_above_hull_meV_per_atom": 102, "magnetic_order": "none"}, "run_times": {"this_property": ["r²SCAN relaxation in a fixed cell for the elastic constants, 13 runs (12 atoms, 120 k-points): from 17 s (2 steps) to 30 s (7 steps) on 16 vCPUs (AMD EPYC), summing to 5.0 min."]}}